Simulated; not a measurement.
{"formula": "LuTaO4", "space_group": "C2/c", "property": "quasiparticle band gap", "method": {"name": "G₀W₀ from r²SCAN with the DFT code's correction for the incomplete basis and the self-energy's off-diagonal terms, without phonons or spin–orbit coupling, but for the values that name the coupling", "program": "The DFT code, with the basis correction and the off-diagonal terms from", "known_error": "In our tests on 3 compounds of Lu, G₀W₀ from r²SCAN with the basis correction and the self-energy's diagonal alone was 0.5 eV (8%) wider than the one measured band gap, of 5.79 eV. It lay from 0 to 0.12 eV below the 2 measured optical gaps, which excitons can lower, and differed from them by 4% in the median. Spin–orbit coupling was included in 2 of those tests. This record also has the off-diagonal terms, which usually narrow the gaps of Lu's oxides. With them and with spin–orbit coupling, in one compound of Lu, G₀W₀ from r²SCAN was 0.1 eV (1%) wider than the one measured band gap, of 5.79 eV."}, "notes": ["For the gap with spin–orbit coupling, each band edge is moved as the coupling moves it in r²SCAN.", "r²SCAN puts lutetium's filled 4f level too high, so the change that the coupling makes there may be far too large.", "Excitons absorb light below this gap: by some tens of meV in a covalent semiconductor, by up to several tenths of an eV in an oxide, and by 1 to 4 eV where molecular ions or separate groups, such as NO₂⁻ or VO₄³⁻, hold them.", "Coordinates of k are in the reciprocal axes of the conventional cell."], "values": {"band_gap_eV": 6.27, "gap_type": "indirect", "valence_top_at": "Γ", "conduction_bottom_at": "zone-boundary point k = (0, 1, 0)", "least_direct_gap_eV": 6.41, "least_direct_gap_at": "zone-boundary point k = (0, 1, 0)", "numerical_error_eV": 0.25, "quasiparticle_weight_at_valence_top": 0.78, "quasiparticle_weight_at_conduction_bottom": 0.82, "gap_between_the_same_states_in_r²SCAN_eV": 4.62, "gap_between_the_same_states_with_bare_exchange_eV": 15.3, "band_gap_with_spin_orbit_eV": 6.22, "least_direct_gap_with_spin_orbit_eV": 6.35}, "structure": {"cell": {"a": 6.918, "b": 10.831, "c": 5.025, "beta": 131.04}, "sites": [["Lu", "4e", 0, 0.1314, 0.25], ["Ta", "4e", 0, 0.6033, 0.25], ["O", "8f", 0.1612, 0.2887, 0.6608], ["O", "8f", 0.246, 0.4684, 0.2173]], "relaxed_in": "r²SCAN", "starting_structure": "a calculated one from the Materials Project"}, "ground_state": {"method": "r²SCAN", "program": "dft", "energy_above_hull_meV_per_atom": 0, "band_gap_eV": 4.62, "band_gap_with_spin_orbit_eV": 4.57, "magnetic_order": "none"}, "notes_on_the_results": {"notes": ["On 32 k-points, with the screening and the empty bands cut off at 100 eV, G₀W₀'s gap is an unconverged 6.10 eV between the two states that form the edges with the basis correction, but before the bands mix. Extrapolating the mesh, from 16 and 32 points, changes that by −0.01 eV. The DFT code's own correction for the incomplete basis, taken from two further runs on that finer mesh, one without it and one with it and with the program's own choice of bands and screening cutoff, changes it by +0.26 eV. The self-energy's off-diagonal terms, which let the bands mix, are from one more run on that mesh, and change the gap by −0.09 eV. The numerical error is about ±0.25 eV, mostly from the basis. The basis's share of that error isn't measured for this crystal, but is taken as 40% of the correction, and at least 0.25 eV. That of the mixing isn't estimated, and is left out.", "Where r²SCAN mixes Lu's filled 4f levels into the valence top, the off-diagonal terms can undo part of that and raise the top, though no second code has checked by how much.", "The weights Z, the gaps between the same states and any remark on the bands' order are for the states before they mix.", "The compact f levels of Lu converge very slowly with the basis in GW, so where they form a band edge, the gap rests on the DFT code's correction for that basis, and may be off by a few tenths of an eV. Its accuracy isn't established for Lu, where the error may be larger.", "The quasiparticle equation is linearised, but for the off-diagonal terms' effect, which is the difference between its roots with and without them. The weights Z are from the runs without the basis correction.", "The DFT code gives the quasiparticle levels and their correction for the basis, and our own scripts extrapolate them in k-points and interpolate them onto a denser mesh of k-points."]}, "run_times": {"this_property": ["G₀W₀@r²SCAN quasiparticle energies with their ground state, 2 runs (12 atoms, 384 bands, 100 eV screening cutoff): 30 s (16 k-points) and 60 s (32 k-points) on 4 vCPUs (AMD EPYC).", "r²SCAN single point with band energies (12 atoms, 75 k-points, bands at 14 k-points): 7 s on 4 vCPUs (AMD EPYC 9R45).", "G₀W₀@r²SCAN quasiparticle energies without the basis correction, with their ground state (12 atoms, 32 k-points, 384 bands, 100 eV screening cutoff): 82 s on 4 vCPUs (Intel Xeon).", "G₀W₀@r²SCAN quasiparticle energies with the basis correction, with their ground state (12 atoms, 32 k-points, 303 bands, 101 eV screening cutoff): 82 s on 4 vCPUs (Intel Xeon).", "G₀W₀@r²SCAN quasiparticle energies with the basis correction and off-diagonal terms, with their ground state (12 atoms, 32 k-points, 303 bands, 101 eV screening cutoff): 2.0 min on 4 vCPUs (Intel Xeon).", "r²SCAN+SOC single point with band energies (12 atoms, 75 k-points, with a search for the band edges over many further k-points): 24 s on 4 vCPUs (Intel Xeon 6975P-C).", "Together these used 27 vCPU-minutes."]}}